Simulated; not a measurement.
{"formula": "TiRh3", "space_group": "Pm-3m", "property": "vacancy", "of": {"defect": "Ti vacancy", "charge": 0}, "method": {"name": "r²SCAN supercell, relaxed in a fixed cell", "program": "dft", "known_error": "In 25 pure metals the vacancy's energy was 0.3 eV from the measured one on average and up to 1.1 eV off; no alloy or metallic compound was checked, and of magnetic compounds only two oxides, whose O vacancies were 0.3 and 0.9 eV too high."}, "notes": ["It is in a supercell of 48 atoms that repeats every 9.4 Å.", "In the compound the chemical potential of Ti is at most its element's, and wherever it is lower, the vacancy costs less by as much."], "caution": "The crystal's structure or ground state is in some doubt; see the notes after the results.", "structure": {"cell": {"a": 3.821}, "sites": [["Ti", "1a", 0, 0, 0], ["Rh", "3c", 0, 0.5, 0.5]], "relaxed_in": "r²SCAN", "starting_structure": "a measured one from the Crystallography Open Database"}, "values": {"formation_energy_with_its_atom_put_in_its_element_eV": 4.83, "the_same_with_no_atom_moved_eV": 4.86, "element_as": "ω-Ti (space group P6/mmm, lower in r²SCAN than its usual form)", "change_of_net_moment_muB": 0.0}, "ground_state": {"method": "r²SCAN", "program": "dft", "energy_above_hull_meV_per_atom": 0, "magnetic_order": "none"}, "notes_on_the_results": {"notes": ["Relaxing moves the nearest atoms: 12 Rh by 0.02 Å inwards on average.", "A learned potential (PET-OMat) gave DFT its first guess, and found no other low minimum by pushing the atoms around this vacancy.", "The remaining notes are on the crystal's structure and ground state.", "Learned potentials relaxed some other structures of this formula and put them higher, and DFT didn't calculate them, so one may still be lower."]}, "run_times": {"this_property": ["The learned potential PET-OMat, relaxations of a supercell with a vacancy (47 atoms, 1 defect position): 17 s on 16 vCPUs (Intel Xeon).", "r²SCAN relaxation in a fixed cell, 2 runs (3×3×3 k-mesh, 3 steps): 70 s (47 atoms) and 70 s (48 atoms) on 16 vCPUs (AMD EPYC).", "r²SCAN single point, 4 runs (47 atoms): from 65 s (3×3×3 k-mesh) to 2.3 min (6×6×6 k-mesh) on 16 vCPUs (AMD EPYC), summing to 7.7 min.", "r²SCAN single point, 2 runs (4 atoms): 8 s (324 k-points) and 49 s (2,592 k-points) on 4 vCPUs (AMD EPYC).", "Together these used 2.8 vCPU-hours.", "Its runs, timed or not, include those on the perfect crystal, but not any shared ones behind its element's energy."]}}